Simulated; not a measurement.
{"film": "amorphous In–Ga–Zn oxide (In:Ga:Zn = 2:1:1)", "defect": "an oxygen vacancy", "method": "Plane-wave PAW DFT in VASP 6.6.1, with the potentials In_d, Ga_d_GW, Zn, O and H, at 450 eV, in a periodic amorphous cell of about 72 metal atoms, made self-consistent at the one k-point (¼, ¼, ¼). Each run begins with a rough one in PBEsol, which in a charged cell gives a BRMIX warning, as it starts from neutral atoms. Every run is a single point at a structure that r²SCAN relaxed in our DFT code, in a cell that a learned potential had quenched. A defect's structure is a minimum from a search about one site. It needn't be the lowest there, nor its charge the stable one. The cell has one defect for about 100 O, and a uniform background cancels any charge. Its O are matched to the perfect film's by the least movement, which also names any vacant site, and a distance from the defect is from the nearest of that site and its H. r²SCAN and LAK are meta-GGAs, and HSE06 is a screened hybrid. A quadrupole coupling, as NMR sees it, is C_Q = eQV_zz/h, where V_zz is the largest principal value in size of the electric field gradient at the nucleus, with the atoms at rest and no spin. η is that tensor's asymmetry, from 0 to 1, and near 1 the sign of C_Q means little. Q is 2.85783 for ²H, −25.58 for ¹⁷O, 772 for ¹¹⁵In, 107 for ⁷¹Ga and 122 for ⁶⁷Zn, in mb (Pyykkö, Mol. Phys. 116, 1328, 2018), the last good to 8%. The cores are frozen, so their polarisation is left out. The atoms described are any H, any hydroxyl's O, the nearest metal to any H on metal and, where electrons are trapped, the nearby metal or pair of metals whose spheres gain most s electrons in r²SCAN. Beside an H, those must also match the metals that hold the electrons in our DFT code. If that leaves no O or no metal, the most changed one is added, which is that within 4 Å whose 1s level the defect moves most, up or down. In, Ga and Zn count as bonded to O within 2.65, 2.35 and 2.5 Å, and to H within 2.45, 2.2 and 2.25, and H to O within 1.3.", "film's_making": "The film is modelled by 8 cubic, periodic and stoichiometric cells of 171 atoms, with no surface and no hydrogen of their own. A learned potential cooled each from a melt, at 10 K/ps from 1,900 to 700 K, at no pressure. r²SCAN relaxed the cells to zero pressure, though a cube keeps a shear stress of about 1 GPa, and aged them: it put a vacancy (neutral, and +2) or a proton at each O, or a hydride beside each metal atom, relaxed, undid that and relaxed again, and kept any form that was over 0.04 eV lower with no O–O or metal–metal bond. A wider search can still find lower ones. A sputtered or ALD film isn't made so, and its structure may differ.", "known_errors": "Against PySCF's r²SCAN with all electrons in 11 small molecules, the gradients at In, Ga and Zn were on average 10 to 12% too small with the usual potentials, and 2 to 4% with semicore ones, which free the next s and p shells. With either they were about 4% too small at O, and 3% too large at H. In four cells of amorphous InGaZnO₄, semicore potentials raised In's by 10%, Ga's by 9% and Zn's by 4%. No value here is corrected for that. In five defects' cells with the usual potentials, a cutoff of 600 eV or four k-points moved an element's in r²SCAN by under 1% on average. No larger cell was tried, and no second code has repeated a film.", "lab_check": "Against seven measured couplings of Zn, Ga and O in crystalline oxides and hydroxides, r²SCAN's median miss was 20%, which misses our bar of 15%, LAK's 20% and HSE06's 18%. r²SCAN's were 20 to 26% too small at three Ga, 43% at the one Zn, and up to 17% too large at three O. With semicore potentials, which we tried afterwards, its median miss was 18%. We found none at In or H, or in a film.", "series": "Quadrupole couplings: oxygen vacancies in amorphous In–Ga–Zn oxide (In:Ga:Zn = 2:1:1)", "cell": {"name": "cell 8, site 147", "atoms_with_no_defect": "In36 Ga18 Zn18 O99", "side_Å": 12.94, "film's_density_g/cm³": 6.1}, "charge": "0", "metals_about_the_vacant_site_in_the_perfect_film": "InGa2Zn", "atoms_within_4_Å_of_the_defect_or_described_below,_by_their_numbers_in_this_cell,_xyz_in_Å": "the vacant site: 0.00 0.00 0.00; Ga 45: 1.09 0.33 1.08; Ga 47: 0.02 -1.56 -0.27; In 14: 0.45 1.61 -1.38; Zn 65: -2.03 -0.13 1.24; O 74: 1.26 2.24 0.51; O 101: -1.62 -1.64 -1.28; O 90: -1.08 1.02 2.36; O 122: -1.56 -1.97 1.30; O 121: 2.82 -0.10 0.45; O 155: -0.80 0.71 -2.74; O 168: 0.88 -1.96 -2.03; O 91: 1.42 -2.70 0.44; O 110: 1.54 -0.26 2.78; O 106: -3.21 0.48 -0.18; O 118: -1.50 2.97 -0.32; O 105: 2.35 1.04 -2.31; In 1: -2.77 0.11 -2.42; In 7: -0.07 3.85 1.01", "nuclei": [{"nucleus": "¹⁷O of atom 155", "is": "the most changed O within 4 Å", "neighbours_(and_how_many_O_each_metal_has)": "In at 2.05 Å (5 O), In at 2.09 Å (6 O), In at 2.19 Å (6 O)", "from_the_defect_Å": 2.94, "in_the_perfect_film": "In at 2.08 Å (6 O), In at 2.09 Å (6 O), In at 2.16 Å (6 O)", "moved_from_there_Å": 0.08, "in_the_perfect_film_in_r²SCAN": {"C_Q_MHz": -3.0, "η": 0.85}, "C_Q_MHz": {"r²SCAN": 3.62, "LAK": 3.33, "HSE06": 3.81}, "η": {"r²SCAN": 0.78, "LAK": 0.78, "HSE06": 0.78}}, {"nucleus": "⁷¹Ga of atom 45", "is": "a metal with a share of the trapped electrons", "neighbours": "O at 1.85, 1.89 and 2.00 Å; nearest metal Ga at 2.56 Å", "from_the_defect_Å": 1.57, "in_the_perfect_film": "O at 1.82, 1.86, 1.90, 1.93 and 2.31 Å; nearest metal In at 2.97 Å", "moved_from_there_Å": 0.36, "s_electrons_gained_in_r²SCAN": 0.09, "in_the_perfect_film_in_r²SCAN": {"C_Q_MHz": -21.6, "η": 0.45}, "C_Q_MHz": {"r²SCAN": -19.2, "LAK": -20.5, "HSE06": -20.1}, "η": {"r²SCAN": 0.86, "LAK": 0.81, "HSE06": 0.86}}, {"nucleus": "⁷¹Ga of atom 47", "is": "a metal with a share of the trapped electrons", "neighbours": "O at 1.93, 1.93, 2.00 and 2.27 Å; nearest metal Ga at 2.56 Å", "from_the_defect_Å": 1.59, "in_the_perfect_film": "O at 1.88, 1.89, 1.92, 1.98 and 2.10 Å; nearest metal Zn at 2.85 Å", "moved_from_there_Å": 0.31, "s_electrons_gained_in_r²SCAN": 0.07, "in_the_perfect_film_in_r²SCAN": {"C_Q_MHz": -16.5, "η": 0.75}, "C_Q_MHz": {"r²SCAN": 18.6, "LAK": 19.0, "HSE06": 19.1}, "η": {"r²SCAN": 0.62, "LAK": 0.54, "HSE06": 0.61}}], "other_atoms_within_4_Å": {"columns": "the atom (and its neighbours), its distance from the defect in Å, C_Q in MHz in the perfect film in r²SCAN, the same here in r²SCAN, LAK and HSE06, and η here in r²SCAN", "rows": ["In 14 (5 O, was 6 O) 2.16 233 -205 -204 -219 0.93", "Zn 65 (3 O, was 4 O) 2.38 26.7 52.1 53.0 52.3 0.15", "O 74 (In3Ga) 2.62 -2.04 -2.30 -2.16 -2.40 0.94", "O 101 (In3Ga) 2.64 2.65 -2.08 -2.03 -2.11 0.74", "O 90 (GaZn2, was Ga2Zn2) 2.79 -3.05 -3.57 -3.38 -3.72 0.34", "O 122 (In2GaZn) 2.83 1.65 2.14 1.95 2.20 0.71", "O 121 (In2Ga) 2.85 4.60 4.41 4.08 4.69 0.48", "O 168 (In3Ga) 2.96 2.00 -1.42 -1.34 -1.47 0.62", "O 91 (In2Ga2) 3.08 -3.05 -3.05 -2.93 -3.12 0.56", "O 110 (In2Ga, was In3Ga) 3.19 -4.43 -3.74 -3.59 -3.89 0.93", "O 106 (In2GaZn) 3.25 -1.60 -1.94 -1.89 -1.90 0.41", "O 118 (In4) 3.34 2.05 1.93 1.73 2.13 0.94", "O 105 (In4) 3.45 2.85 -2.91 2.80 -3.06 1.00", "In 1 (6 O) 3.69 -216 -215 -213 -227 0.75", "In 7 (5 O) 3.98 -221 -215 -213 -227 0.39"]}, "run_times": ["r²SCAN ground state, with core levels and field gradients, in VASP, 2 runs (170 to 171 atoms): 769 to 1,074 s each on 16 vCPUs (AMD EPYC, Intel Xeon).", "LAK ground state, with core levels and field gradients, in VASP (170 atoms): 757 s on 16 vCPUs (AMD EPYC).", "HSE06 ground state, with core levels and field gradients, in VASP (170 atoms): 2,446 s on 16 vCPUs (AMD EPYC)."]}